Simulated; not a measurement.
{"formula": "PdAs2F8", "space_group": "C2/m", "property": "band gap", "method": {"name": "HSE06, without phonons or spin–orbit coupling, but for the values that name the coupling", "program": "dft", "known_error": "We have no test on such crystals, and in our tests on nine compounds of Pd, Pt or Ir without moments, none an oxide, fluoride or chloride, HSE06 missed the measured gap by 0.3 eV on average, either way."}, "notes": ["If this gap lies between the filled and the empty d levels of Pd, excitations within that shell can absorb light far below it.", "Coordinates of k are in the reciprocal axes of the conventional cell."], "caution": "The crystal's structure or ground state is in some doubt; see the notes after the results.", "values": {"band_gap_eV": 2.77, "gap_type": "direct", "valence_top_at": "zone-boundary point k = (0, 0, 0.5)", "conduction_bottom_at": "zone-boundary point k = (0, 0, 0.5)", "least_direct_gap_eV": 2.77, "band_gap_with_spin_orbit_eV": 2.74}, "structure": {"cell": {"a": 11.231, "b": 6.665, "c": 5.179, "beta": 120.99}, "sites": [["Pd", "2a", 0, 0, 0], ["As", "4i", 0.3305, 0, 0.9339], ["F", "4i", 0.1642, 0, 0.6233], ["F", "4i", 0.4036, 0, 0.7044], ["F", "8j", 0.1516, 0.1974, 0.0901]], "relaxed_in": "r²SCAN+rVV10", "starting_structure": "a calculated one from the Alexandria database"}, "ground_state": {"method": "r²SCAN+rVV10", "program": "dft", "energy_above_hull_meV_per_atom": 132, "band_gap_eV": 0.95, "magnetic_order": "none"}, "notes_on_the_results": {"notes": ["The gap with spin–orbit coupling is HSE06's, less the 0.03 eV that the coupling takes from the gap in r²SCAN on this structure.", "The remaining notes are on the crystal's structure and ground state.", "The crystal's relaxation moved far from the starting structure."]}, "run_times": {"this_property": ["HSE06 single point with band energies (11 atoms, 100 k-points, bands at 4 k-points): 20 s on 16 vCPUs (AMD EPYC).", "r²SCAN single point, 2 runs (11 atoms): 8 s (60 k-points) and 16 s (252 k-points) on 4 vCPUs (AMD EPYC).", "r²SCAN single point with band energies (11 atoms, 144 k-points, bands at 223 k-points): 11 s on 16 vCPUs (AMD EPYC).", "r²SCAN single point with band energies (11 atoms, 144 k-points, bands at 28 k-points): 14 s on 4 vCPUs (AMD EPYC).", "r²SCAN+SOC single point with band energies (11 atoms, 100 k-points, with a search for the band edges over many further k-points): 10 s on 16 vCPUs (AMD EPYC).", "Together these used 13 vCPU-minutes.", "Of these, the runs added for a study of the band edges with spin–orbit coupling (methods run: r²SCAN, r²SCAN+SOC) used 8.1 vCPU-minutes.", "A calculation may also rest on runs that weren't added for it."]}}